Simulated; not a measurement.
{"formula": "Sr3CaGe2", "space_group": "Ibam", "property": "band gap under pressure", "method": {"name": "r²SCAN, from cells of slightly less and more volume with the shape and atoms relaxed, at 0 K", "program": "dft", "known_error": "In our tests of r²SCAN on nine mostly stiff crystals without moments, the gap's dE/d ln V was on average 1.0 eV from the measured one and its dE/dP 7 meV per GPa, though a soft crystal's error per GPa can be many times that."}, "caution": "Some of these results are doubtful; see the notes after them.", "values": {"gap_slope_with_pressure_meV_per_GPa": -79.6, "gap_slope_with_log_volume_eV": 1.81, "least_direct_gap_slope_with_log_volume_eV": null, "hydrostatic_bulk_modulus_GPa": 22.7}, "structure": {"cell": {"a": 7.453, "b": 15.444, "c": 7.129}, "sites": [["Sr", "4a", 0, 0, 0.25], ["Sr", "8j", 0.1928, 0.3107, 0], ["Ca", "4b", 0.5, 0, 0.25], ["Ge", "8j", 0.2313, 0.6135, 0]], "relaxed_in": "r²SCAN", "starting_structure": "a calculated one from the Alexandria database"}, "ground_state": {"method": "r²SCAN", "program": "dft", "energy_above_hull_meV_per_atom": 68, "band_gap_eV": 0.61, "magnetic_order": "none"}, "notes_on_the_results": {"notes": ["With 2% less and more volume (steps of 0.02 in ln V), and the shape and atoms relaxed, the pressure changes by +0.47 and −0.44 GPa, which is a bulk modulus of 22.7 GPa. Each 1% of volume changes a by 0.63%, b by 0.00% and c by 0.36%.", "The r²SCAN gap changes by −37 meV when squeezed and by +35 meV when stretched, so dE/d ln V is 1.81 eV and dE/dP is −79.6 meV per GPa.", "The least direct gap changes by −4 meV when squeezed and by −57 meV when stretched. Those make no single slope. The squeezed side alone gives a dE/d ln V of 0.22 eV and the stretched side −2.87, and neither counts as a result.", "The remaining notes are on the crystal's structure and ground state.", "At its size, the gap in r²SCAN is typically 20 to 40% too narrow, by our tests, and can be under half the real one."]}, "run_times": {"this_property": ["r²SCAN relaxation in a fixed cell, 6 runs (12 atoms, 96 k-points): from 8 s (1 step) to 14 s (4 steps) on 16 vCPUs, summing to 68 s.", "r²SCAN single point with band energies, 3 runs (12 atoms, bands at 25 k-points): from 22 s (72 k-points) to 22 s (48 k-points) on 4 vCPUs (AMD EPYC), summing to 66 s.", "Together these used 23 vCPU-minutes."]}}